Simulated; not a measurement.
{"formula": "C26H22N6", "space_group": "P-1", "property": "band gap", "method": {"name": "HSE06, without phonons or spin–orbit coupling, but for the values that name the coupling", "program": "dft", "known_error": ""}, "notes": ["Coordinates of k are in the reciprocal axes of the conventional cell."], "structure": {"cell": {"a": 5.501, "b": 7.764, "c": 11.705, "alpha": 97.44, "beta": 103.01, "gamma": 91.71}, "sites": [["C", "2i", 0.0212, 0.3976, 0.1832], ["C", "2i", 0.0239, 0.3078, 0.2789], ["C", "2i", 0.018, 0.0865, 0.8629], ["C", "2i", 0.0164, 0.9837, 0.5602], ["C", "2i", 0.1324, 0.9223, 0.3708], ["C", "2i", 0.1501, 0.8829, 0.2505], ["C", "2i", 0.1939, 0.8614, 0.6039], ["C", "2i", 0.1922, 0.7842, 0.7129], ["C", "2i", 0.195, 0.6077, 0.9061], ["C", "2i", 0.3223, 0.8285, 0.4329], ["C", "2i", 0.3637, 0.3722, 0.6264], ["C", "2i", 0.4092, 0.7872, 0.802], ["C", "2i", 0.4093, 0.7018, 0.8991], ["H", "2i", 0.0006, 0.046, 0.1174], ["H", "2i", 0.0264, 0.8247, 0.0656], ["H", "2i", 0.1877, 0.4722, 0.1789], ["H", "2i", 0.1943, 0.3087, 0.3472], ["H", "2i", 0.2131, 0.1116, 0.8606], ["H", "2i", 0.1973, 0.5405, 0.9819], ["H", "2i", 0.2129, 0.3233, 0.5503], ["H", "2i", 0.2902, 0.3938, 0.7055], ["H", "2i", 0.4446, 0.4947, 0.6108], ["H", "2i", 0.4237, 0.2915, 0.0304], ["H", "2i", 0.4244, 0.1406, 0.2047], ["N", "2i", 0.3425, 0.7843, 0.244], ["N", "2i", 0.3545, 0.7945, 0.5441], ["N", "2i", 0.45, 0.755, 0.3547]], "relaxed_in": "r²SCAN+rVV10", "starting_structure": "a measured one from the Crystallography Open Database"}, "values": {"band_gap_eV": 2.94, "gap_type": "indirect", "valence_top_at": "Γ", "conduction_bottom_at": "zone-boundary point k = (0.5, −0.5, 0)", "least_direct_gap_eV": 3.05, "least_direct_gap_at": "Γ", "band_gap_with_spin_orbit_eV": 2.94}, "ground_state": {"method": "r²SCAN+rVV10", "program": "dft", "energy_above_hull_meV_per_atom": 201, "band_gap_eV": 2.29, "magnetic_order": "none"}, "notes_on_the_results": {"notes": ["Spin–orbit coupling doesn't change the gap in r²SCAN on this structure, and so is taken not to change HSE06's.", "The remaining notes are on the crystal's structure and ground state.", "Its volume ends 10% smaller than in the measured structure from which it began. The calculation leaves out thermal and zero-point expansion."]}, "run_times": {"this_property": ["HSE06 single point with band energies (54 atoms, 20 k-points, bands at 6 k-points): 23 s on 32 vCPUs (AMD EPYC).", "r²SCAN single point, 2 runs (54 atoms): 6 s (20 k-points) and 16 s (96 k-points) on 16 vCPUs (AMD EPYC).", "r²SCAN single point with band energies, 2 runs (54 atoms, 20 k-points): 8 s (bands at 29 k-points) and 20 s (bands at 109 k-points) on 16 vCPUs (AMD EPYC).", "r²SCAN+SOC single point with band energies (54 atoms, 20 k-points, with a search for the band edges over many further k-points): 31 s on 16 vCPUs (AMD EPYC).", "Together these used 34 vCPU-minutes.", "Of these, the runs added for a study of the band edges with spin–orbit coupling (methods run: r²SCAN, r²SCAN+SOC) used 22 vCPU-minutes.", "A calculation may also rest on runs that weren't added for it."]}}